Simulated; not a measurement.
{"formula": "RbLiLa2O4", "space_group": "Cmcm", "property": "effective masses", "method": {"name": "r²SCAN without spin–orbit coupling or phonons, as the bare bands' conductivity masses, averaged over each edge's carriers at 300 K", "program": "The DFT code and BoltzTraP2 26.3.1", "known_error": "We have no test on bands as narrow as its holes', whose masses depend strongly on the functional, and whose real carriers often hop as small polarons, while in our tests the electrons' masses of 12 semiconductors were 8% off HSE06's."}, "notes": ["A carrier's mass is the harmonic mean over directions.", "The distance to the next band is the least at one k-point, among the states within 0.1 eV of the edge.", "Coordinates of k are in the reciprocal axes of the conventional cell.", "The remaining notes are on the crystal's structure and ground state.", "The gap in r²SCAN is typically 20 to 30% too narrow, by our tests."], "caution": "Some of these results are doubtful; see the notes after them.", "values": {"electron_mass_mₑ": 1.0, "electron_masses_by_direction_mₑ": {"along a": 0.64, "along b": 1.1, "along c": 1.9}, "electron_density_of_states_mass_mₑ": 1.1, "effective_density_of_conduction_states_at_300_K_per_cm3": 2.8e+19, "conduction_bottom_at": "zone-boundary point k = (0, 1, 0)", "distance_to_the_next_conduction_band_eV": 0.08, "hole_mass_mₑ": 4.9, "hole_masses_by_direction_mₑ": {"along c": 2.5, "along a": 7.7, "along b": 12}, "hole_density_of_states_mass_mₑ": 18, "effective_density_of_valence_states_at_300_K_per_cm3": 1.9e+21, "valence_top_at": "near k = (0.5, 0.5, 0.34)", "distance_to_the_next_valence_band_eV": 0.0}, "structure": {"cell": {"a": 3.705, "b": 12.389, "c": 12.033}, "sites": [["Rb", "4c", 0, 0.0993, 0.25], ["Li", "4c", 0, 0.8166, 0.25], ["La", "8f", 0, 0.3674, 0.0575], ["O", "4a", 0, 0, 0], ["O", "4c", 0, 0.3973, 0.25], ["O", "8f", 0, 0.2488, 0.6033]], "relaxed_in": "r²SCAN", "starting_structure": "a calculated one from the Alexandria database"}, "ground_state": {"method": "r²SCAN", "program": "dft", "energy_above_hull_meV_per_atom": 4, "magnetic_order": "none"}, "notes_on_the_results": {"notes": ["HSE06 puts the valence top near k = (0.02, 0, 0.23), so the holes' masses may differ from these."]}, "run_times": {"this_property": ["r²SCAN single point with band energies, 6 runs (16 atoms, 40 k-points): from 8 s (bands at 215 k-points) to 29 s (bands at 272 k-points) on 16 vCPUs, summing to 87 s.", "r²SCAN single point with band energies (16 atoms, 40 k-points, bands at 1 k-point): 18 s on 4 vCPUs (Intel Xeon).", "BoltzTraP2, band interpolation and Boltzmann transport (16 atoms, 8 bands, 747 irreducible k-points): 31 s on 4 vCPUs (AMD EPYC).", "Together these used 26 vCPU-minutes."]}}